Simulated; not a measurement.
{"formula": "HfTa5Mo6", "space_group": "Immm", "property": "optical response and colour of a metal", "method": {"name": "r²SCAN", "program": "dft", "known_error": "In our tests on 21 metals, its reflectance near 633 nm missed the measured one by 4 percentage points in the median, but by 19 to 28 in copper, TiN and AuAl₂, and in an earlier test by 38 in VN."}, "notes": ["The spectrum is that of independent particles, without local fields or spin–orbit coupling. The free electrons' damping isn't calculated, but taken as 0.1 eV. The transitions between bands are smeared by 0.1 eV, and their lifetimes, which would smooth peaks and dips, are left out.", "A reflectance is a flat surface's at normal incidence, and the colour is that of its mirror reflection in daylight. They and ε are means over polarisations. The film is free-standing and has that mean ε, and the sunlight is AM1.5G. The sphere is far smaller than the wavelength, and a value for a range is a mean over photon energy. The dip is the lowest clear local minimum from 390 to 750 nm, and its place is only rough.", "The lowest plasmon is taken as the first energy at which ε₁ rises through zero with an ε₂ under 2, or under 5 if that zero is sharp. The strongest peak of energy loss can lie far higher. Over 8 eV ε₁ often grazes zero, so the plasmon can be many eV wide, and another zero could have counted. Its energy hasn't been tested against measurement."], "structure": {"cell": {"a": 4.566, "b": 6.462, "c": 13.703}, "sites": [["Hf", "2a", 0, 0, 0], ["Ta", "2d", 0.5, 0, 0.5], ["Ta", "4i", 0, 0, 0.3331], ["Ta", "4j", 0.5, 0, 0.1667], ["Mo", "4h", 0, 0.245, 0.5], ["Mo", "8l", 0, 0.2524, 0.1686]], "relaxed_in": "r²SCAN", "starting_structure": "a calculated one from the Alexandria database"}, "values": {"unscreened_plasma_energy_of_free_electrons_eV": 7.06, "least_unscreened_plasma_energy_over_polarisations_eV": 6.62, "polarisation_of_plasmon_and_onset": "along b", "lowest_plasmon_eV": 14.77, "interband_onset_eV": null, "reflectance_percent": {"450 nm": 47, "550 nm": 49, "633 nm": 52, "650 nm": 54}, "permittivity_at_633_nm": {"ε1": -2.5, "ε2": 14}, "dip_in_reflectance": {"wavelength_nm": 460, "reflectance_percent": 47}, "interband_ε2": {"0.5 eV": 56, "0.75 eV": 35, "1 eV": 30, "1.25 eV": 30, "1.5 eV": 14, "2 eV": 14, "3 eV": 19, "5 eV": 17}, "plasmonic_quality_−ε1/ε2_at_633_nm": 0.17, "colour_CIELAB": {"L*": 76, "a*": 1, "b*": 2, "C*": 3}, "sunlight_absorbed_by_an_opaque_piece_percent": 33, "daylight_through_a_10_nm_film_percent": 28, "width_of_hyperbolic_range_eV": 0.0, "absorption_of_a_small_sphere_in_water_um2_per_um3": {"400 to 700 nm": 14, "700 to 1350 nm": 4.0}, "mean_interband_ε2_from_800_to_2500_nm": 31}, "ground_state": {"method": "r²SCAN", "program": "dft", "energy_above_hull_meV_per_atom": 36, "magnetic_order": "none"}, "notes_on_the_results": {"notes": ["The free electrons' plasma energy is 7.06 eV (6.6 along a, 7.7 along b and 6.8 along c). The plasmon is given for light polarised along b, where the crystal conducts best. That polarisation's ε₁ first rises through zero at 2.12 eV, but with an ε₂ of 16 that is too damped to count as a plasmon. The lowest zero that is sharp, or has little loss, is the plasmon at 14.77 eV.", "Up to 8 eV, the mean ε₂ of the transitions between bands has a local peak of 23 at 4.2 eV. For light polarised along b, the ε₂ of the transitions between bands is already over 1 at 0.3 eV, the lowest energy that is looked at, so no onset is given. A clear window, in which it stays under 1 just above the plasmon, is looked for only where the plasmon lies under 5 eV.", "The absorption of a small sphere of it in water has no strong, clear peak between 0.5 and 5 eV, but rises to 31 μm² per μm³ by 5 eV. The sphere's plasmon needs ε₁ near −3.5 and a small ε₂."]}, "run_times": {"this_property": ["r²SCAN single point with independent-particle optics (12 atoms, 320 k-points, 160-point k-mesh for the optics, 212 bands, k·p interpolation between the k-points): 6.1 min on 4 vCPUs (AMD EPYC)."]}}